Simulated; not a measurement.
{"formula": "AsOF", "space_group": "P2_1", "property": "piezoelectric response", "method": {"name": "r²SCAN+rVV10, from the Berry phases and stresses of strained cells, the Born charges and the vibrations at Γ, at 0 K, with the response to a field in r²SCAN", "program": "dft", "known_error": "In our tests of r²SCAN on three crystals like wurtzite, d₃₃ was 2 to 20% from the measured one, and a soft crystal's coefficients, or those whose electrons' and atoms' parts largely cancel, can be much further off."}, "notes": ["The coefficients are the independent ones of one domain, in Voigt's notation, with x along a and y in the plane of a and b. e is for a held strain, and d for a free crystal. Both change sign in the inverted crystal.", "The remaining notes are on the crystal's structure and ground state.", "The gap in r²SCAN+rVV10 is typically 20 to 30% too narrow, by our tests."], "caution": "Some of these results are doubtful; see the notes after them.", "structure": {"cell": {"a": 4.091, "b": 4.363, "c": 5.549, "beta": 104.79}, "sites": [["As", "2a", 0.165, 0, 0.2008], ["O", "2a", 0.1936, 0.6926, 0.9973], ["F", "2a", 0.1056, 0.2955, 0.6533]], "relaxed_in": "r²SCAN+rVV10", "starting_structure": "a calculated one from the Alexandria database"}, "values": {"largest_longitudinal_e_C_per_m2": 0.54, "largest_longitudinal_d_pC_per_N": 15.8, "largest_shear_d_pC_per_N": 24.0, "size_of_hydrostatic_d_pC_per_N": 15.4, "largest_longitudinal_g_mV_m_per_N": 236, "largest_thickness_coupling_k2_percent": 8.9, "largest_shear_thickness_coupling_k2_percent": 10.9, "largest_clamped_film_e31f_C_per_m2": 0.23, "largest_harvesting_figure_GPa": 0.81, "e_C_per_m2": {"e14": 0.13, "e16": -0.05, "e21": -0.19, "e22": -0.47, "e23": -0.19, "e25": 0.09, "e34": -0.35, "e36": 0.12}, "d_pC_per_N": {"d14": 4.2, "d16": -2.7, "d21": -10.2, "d22": -15.8, "d23": 10.6, "d25": 11.9, "d34": -11.7, "d36": 5.8}, "elastic_constants_GPa": {"C11": 28.1, "C12": -3.7, "C13": 5.6, "C22": 42.1, "C23": 20.4, "C33": 26.1, "C44": 27.2, "C55": 5.9, "C66": 10.3, "C15": -1.5, "C25": -5.4, "C35": -7.8, "C46": -5.1}}, "ground_state": {"method": "r²SCAN+rVV10", "program": "dft", "energy_above_hull_meV_per_atom": 10, "magnetic_order": "none"}, "notes_on_the_results": {"notes": ["Those differ slightly, which adds to the error of any difference between the runs, and can by itself fail a check.", "The longitudinal e is largest in size along (x, y, z) = (−0.25, 0.78, 0.57), at −0.54 C/m². Of that, +0.54 comes from the electrons with the atoms held, and −1.08 from the atoms' shifts.", "A plate's most nearly longitudinal thickness vibration has a coupling k² of up to 8.9%, with the plate's normal along (x, y, z) = (−0.42, 0.64, 0.64). Along it, the static permittivity with the cell held is 5.7, and the stiffness against stretching is 54 GPa. A shear thickness vibration's k² is up to 10.9%, with the normal along (x, y, z) = (−0.43, 0.00, 0.90). Its motion is along (x, y, z) = (0.00, 1.00, 0.00), with an e of 0.39 C/m² in size and a stiffness at zero field of 28.1 GPa. The static permittivity along that normal is 5.0.", "In a film that its substrate holds in the plane, the transverse coefficient e₃₁,f, which is the charge on its faces for a stretch in the plane, is up to 0.23 C/m² in size, with the film's normal along b. With that normal, e₃₁,f is −0.23 C/m² for a stretch along (x, y, z) = (0.99, 0.00, −0.10), against +0.04 for one across that. Of the −0.23, −0.09 comes from the electrons with the atoms held, and −0.14 from the atoms' shifts, to which the vibration at 590 cm⁻¹ (79% F and 19% As, by kinetic energy) gives −0.45. The harvesting figure e₃₁,f²/ε is up to 0.81 GPa, with the normal along b, where the film's relative permittivity is 7.4.", "In size, the largest longitudinal d is 15.8 pC/N, along b. The largest voltage coefficient g of a plate with electrodes on its faces, which is d over the free crystal's permittivity, both along its normal, is 236 mV m/N, along (x, y, z) = (−0.49, 0.84, 0.23). The largest shear coefficient of any cut is 24.0 pC/N in size, with the field along b, and the shear in the plane normal to the field. The hydrostatic coefficient, which is the polarisation that an equal pressure on all sides gives, is 15.4 pC/N in size. The least principal strain coefficient for a field along the polar axis is too unsure to count as a result, since a small error in the forces would change it by more than a quarter. The smaller entries of d are as uncertain, though the largest is firm.", "Those oversensitive figures came out as follows: the least principal strain coefficient −12.2 pC/N.", "The remaining notes are on the crystal's structure and ground state.", "The crystal's relaxation began in space group P1 with 6 atoms in the primitive cell, and ended within 0.03 Å of the higher symmetry of space group P2_1.", "The crystal lies 10 meV per atom above another structure of this formula, one from Alexandria in space group Cc."]}, "run_times": {"this_property": ["r²SCAN+rVV10 finite-difference Γ-point phonons with their ground state (6 atoms, 96 k-points): 3.4 min on 16 vCPUs (AMD EPYC).", "r²SCAN DFPT permittivity and Born charges with their ground state (6 atoms, 96 k-points, 192-point k-mesh for the field's response in a reduced basis, 384-point k-mesh for the sum of the electric susceptibility): 74 s on 16 vCPUs (Intel Xeon).", "r²SCAN+rVV10 single point with Berry-phase polarisation (6 atoms, 180 k-points): 50 s on 4 vCPUs (Intel Xeon).", "r²SCAN+rVV10 single point with Berry-phase polarisation, 12 runs (6 atoms, 180 k-points): 16 to 20 s each on 4 vCPUs (Intel Xeon), summing to 3.6 min.", "Together these used 92 vCPU-minutes."]}}